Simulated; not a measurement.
{"formula": "Y6CSe3S2", "space_group": "C2/m", "property": "optical response and colour of a metal", "method": {"name": "r²SCAN", "program": "dft", "known_error": "In our tests on 21 metals, its reflectance near 633 nm missed the measured one by 4 percentage points in the median, but by 19 to 28 in copper, TiN and AuAl₂, and in an earlier test by 38 in VN."}, "notes": ["The spectrum is that of independent particles, without local fields or spin–orbit coupling. The free electrons' damping isn't calculated, but taken as 0.1 eV. The transitions between bands are smeared by 0.1 eV, and their lifetimes, which would smooth peaks and dips, are left out.", "A reflectance is a flat surface's at normal incidence, and the colour is that of its mirror reflection in daylight. They and ε are means over polarisations. The film is free-standing and has that mean ε, and the sunlight is AM1.5G. The sphere is far smaller than the wavelength, and a value for a range is a mean over photon energy. The dip is the lowest clear local minimum from 390 to 750 nm, and its place is only rough.", "The lowest plasmon is taken as the first energy at which ε₁ rises through zero with an ε₂ under 2, or under 5 if that zero is sharp. The strongest peak of energy loss can lie far higher."], "structure": {"cell": {"a": 6.796, "b": 11.758, "c": 6.935, "beta": 109.03}, "sites": [["Y", "4i", 0.2337, 0, 0.781], ["Y", "8j", 0.2253, 0.1537, 0.2155], ["C", "2a", 0, 0, 0], ["Se", "2d", 0, 0.5, 0.5], ["Se", "4h", 0, 0.1725, 0.5], ["S", "4g", 0, 0.3339, 0]], "relaxed_in": "r²SCAN", "starting_structure": "a calculated one from the Alexandria database"}, "values": {"unscreened_plasma_energy_of_free_electrons_eV": 3.8, "least_unscreened_plasma_energy_over_polarisations_eV": 3.14, "polarisation_of_plasmon_and_onset": "in the direction in which the crystal conducts best", "lowest_plasmon_eV": 2.15, "interband_onset_eV": null, "width_of_clear_window_above_plasmon_eV": 0.0, "reflectance_percent": {"450 nm": 21, "550 nm": 17, "633 nm": 43, "650 nm": 48}, "permittivity_at_633_nm": {"ε1": -1.5, "ε2": 4.0}, "dip_in_reflectance": {"wavelength_nm": 520, "reflectance_percent": 14}, "interband_ε2": {"0.5 eV": 40, "0.75 eV": 15, "1 eV": 11, "1.25 eV": 8.0, "1.5 eV": 9.9, "2 eV": 3.6, "3 eV": 4.1, "5 eV": 6.8}, "plasmonic_quality_−ε1/ε2_at_633_nm": 0.37, "colour_CIELAB": {"L*": 54, "a*": 28, "b*": 4, "C*": 28}, "sunlight_absorbed_by_an_opaque_piece_percent": 53, "daylight_through_a_10_nm_film_percent": 72, "width_of_hyperbolic_range_eV": 0.07, "absorption_of_a_small_sphere_in_water_um2_per_um3": {"400 to 700 nm": 26, "700 to 1350 nm": 13}, "mean_interband_ε2_from_800_to_2500_nm": 14}, "ground_state": {"method": "r²SCAN", "program": "dft", "energy_above_hull_meV_per_atom": 0, "magnetic_order": "none"}, "notes_on_the_results": {"notes": ["The free electrons' plasma energy is 3.80 eV (4.1 along a, 4.1 along b and 3.1 perpendicular to the ab plane). The plasmon is given for light polarised in the direction in which the crystal conducts best. With the transitions between bands, the lowest plasmon lies at 2.15 eV, where that polarisation's ε₁ rises through zero and ε₂, with the free electrons' part, is 1.9.", "Up to 8 eV, the mean ε₂ of the transitions between bands has local peaks of 4.5 at 2.8 eV and 8.8 at 6.4 eV. For light polarised in the direction in which the crystal conducts best, the ε₂ of the transitions between bands is already over 1 at 0.3 eV, the lowest energy that is looked at, so no onset is given. It is over 1 at the plasmon, so no clear window, in which it would stay under 1, opens there.", "At 633 nm, depending on the polarisation, the reflectance runs from 39 to 46%, a contrast of 7 points.", "Between 0.5 and 5 eV, a small sphere of it in water absorbs with its most prominent peak at 1.87 eV, where its cross-section for each volume is 54 μm² per μm³ and ε is −2.9 + 2.4i for the polarisation that absorbs most. The sphere's plasmon needs ε₁ near −3.5 and a small ε₂.", "From 1.00 eV to 1.07 eV the crystal is hyperbolic: ε₁ is negative for one polarisation and positive for another, and in both larger in size than ε₂. The loss matters least at 1.04 eV, where ε is −22 + 15i at 3° from a and 7.9 + 7.6i nearly perpendicular to the ab plane. Its lower end is set by the positive ε₁, and just beyond it ε is 6.4 + 6.6i perpendicular to the ab plane. Its upper end is set by the positive ε₁, and just beyond it ε is 8.7 + 8.7i nearly perpendicular to the ab plane."]}, "run_times": {"this_property": ["r²SCAN single point with independent-particle optics (12 atoms, 252 k-points, 105 empty bands, k·p interpolation between the k-points): 27 min on 16 vCPUs (AMD EPYC)."]}}